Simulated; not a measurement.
{"formula": "BaIn3Bi2", "space_group": "C2/m", "property": "relaxed structure and formation energy", "method": {"name": "r²SCAN+rVV10", "program": "dft"}, "notes": ["A learned potential took the relaxation's first steps, and DFT finished it. No distortion of lower symmetry was looked for, except any that an order of spins or orbitals brings, so the crystal may be unstable against one.", "The hull is built from a list of measured and predicted phases of these elements, in the same method. Most of those were relaxed by a learned potential and then loosely by DFT, which in a few left the potential's cell as it was.", "Without spin–orbit coupling, which lowers free atoms of Tl, Pb, Bi and Po, the cohesive energy is too high.", "The states at the Fermi level are averaged over about 0.1 eV.", "A label such as In1 counts that element's sites, in the structure's order.", "The formation energy is relative to bcc Ba, fcc In and rhombohedral Bi."], "values": {"formation_energy_eV_per_atom": -0.359, "energy_above_hull_meV_per_atom": 91, "cohesive_energy_eV_per_atom": 2.9, "band_gap_eV": 0.0, "states_at_fermi_level_per_eV_per_atom": 0.49, "unenhanced_sommerfeld_coefficient_mJ_per_K2_per_mol_of_atoms": 1.14, "density_g_per_cm3": 7.71, "volume_Å3_per_atom": 32.28, "magnetic_order": "none", "formation_energy_with_spin_orbit_eV_per_atom": -0.365, "band_gap_with_spin_orbit_eV": 0.0, "states_at_fermi_level_with_spin_orbit_per_eV_per_atom": 0.5, "dimensions_of_bonding": 3, "is_polar": false, "nearest_neighbours_Å": {"In–Bi": 3.01, "In–In": 3.12, "Ba–In": 3.67}, "neighbours": {"Ba": "4 In (1 at 3.67, 1 at 3.70 and 2 at 3.72 Å) and 7 Bi at 3.69 to 3.85 Å", "In1": "3 Bi (1 at 3.01 and 2 at 3.14 Å), 7 In (2 at 3.16, 2 at 3.46 and 3 at 3.56 Å) and 1 Ba at 3.70 Å", "In2": "3 Bi (1 at 3.05 and 2 at 3.25 Å), 4 In (2 at 3.12 and 2 at 3.56 Å) and 1 Ba at 3.67 Å", "In3": "5 In (3 at 3.16 and 2 at 3.46 Å), 3 Bi (2 at 3.25 and 1 at 3.42 Å) and 2 Ba at 3.72 Å", "Bi1": "5 In (1 at 3.01 and 4 at 3.25 Å) and 3 Ba (2 at 3.69 and 1 at 3.85 Å)", "Bi2": "4 In (1 at 3.05, 2 at 3.14 and 1 at 3.42 Å), 1 Bi at 3.39 Å and 4 Ba (2 at 3.70 and 2 at 3.77 Å)"}, "lowest_mixture_of_other_formulas": [{"formula": "BaIn2Bi2", "space_group": "P2_1/m", "share_of_atoms": 0.625, "formation_energy_eV_per_atom": -0.538, "structure_is_by_analogy": true}, {"formula": "BaIn4", "space_group": "I4/mmm", "share_of_atoms": 0.208, "formation_energy_eV_per_atom": -0.516, "structure_is_from": "the Materials Project"}, {"formula": "InBi", "space_group": "F-43m", "share_of_atoms": 0.167, "formation_energy_eV_per_atom": -0.04, "structure_is_from": "the Materials Project"}], "energy_above_that_mixture_meV_per_atom": 91}, "structure": {"cell": {"a": 18.57, "b": 4.609, "c": 10.177, "beta": 117.2}, "sites": [["Ba", "4i", 0.1233, 0, 0.2279], ["In", "4i", 0.0536, 0, 0.6962], ["In", "4i", 0.2852, 0, 0.1154], ["In", "4i", 0.4266, 0, 0.5386], ["Bi", "4i", 0.2026, 0, 0.6498], ["Bi", "4i", 0.443, 0, 0.0911]], "relaxed_in": "r²SCAN+rVV10", "before_relaxation": {"source": "a calculated one from the Alexandria database", "space_group": "C2/m", "cell": {"a": 18.711, "b": 4.846, "c": 10.209, "beta": 118.82}, "sites": [["Ba", "4i", 0.1228, 0, 0.2305], ["In", "4i", 0.0536, 0, 0.6954], ["In", "4i", 0.2846, 0, 0.1158], ["In", "4i", 0.4225, 0, 0.5314], ["Bi", "4i", 0.2055, 0, 0.6536], ["Bi", "4i", 0.4456, 0, 0.0917]]}}, "notes_on_the_results": {"notes": ["The values with spin–orbit coupling rest on a further run, with no atom moved. All the others leave it out. The coupling's change in the states at the Fermi level is only rough, above all near a band's edge, since its tetrahedra aren't corrected for the bands' curvature.", "Another structure of this formula, one from Alexandria in space group C2/m too but with its atoms arranged differently, lies 30 meV per atom below the crystal. That structure has a formation energy of −0.389 eV per atom and 32.2 Å³ per atom, and is listed with 12 atoms in its primitive cell. On its own mesh of k-points, that structure's gap is zero in r²SCAN+rVV10.", "The InBi in the mixture lies 13 meV per atom below a measured form, which is in space group P4/nmm (COD 9008957).", "No lower state came from starting with parallel or opposed spins."], "on_the_method": {"known_error": "On compounds with a large volume per atom in our tests, it missed measured formation enthalpies by 0.06 eV per atom and volumes by 1.7% on average. Its competing phases and elements may have used any of our builds. Put on one zero, their energies agreed within 0.13 meV per atom in nine of ten, but about one magnetic run in fifty ended in another state."}}, "run_times": {"relaxation_and_ground_state": ["The learned potential PET-MAD, first guess at the structure, which DFT may not use (12 atoms): 7 s on 4 vCPUs (AMD EPYC).", "r²SCAN+rVV10 single point (12 atoms, 36 k-points, spin-polarised): 36 s on 4 vCPUs (Intel Xeon).", "r²SCAN+rVV10 single point, 9 runs: from 10 s (12 atoms, 96 k-points, light settings) to 35 s (24 atoms, 48 k-points, spin-polarised, light settings) on 16 vCPUs (Intel Xeon), summing to 2.9 min.", "r²SCAN+rVV10 relaxation, 2 runs (12 atoms): 32 s (225 k-points, 5 steps) and 44 s (108 k-points, 8 steps) on 16 vCPUs (Intel Xeon).", "r²SCAN+rVV10 single point with band energies (12 atoms, 120 k-points, bands at 180 k-points): 57 s on 16 vCPUs (Intel Xeon).", "r²SCAN+rVV10 single point with density of states (12 atoms, 60 k-points, 480-point k-mesh for the density of states): 17 s on 16 vCPUs (Intel Xeon).", "r²SCAN+rVV10+SOC single point with density of states (12 atoms, 60 k-points, 480-point k-mesh for the density of states): 2.0 min on 16 vCPUs (AMD EPYC).", "Together these used 2.0 vCPU-hours."]}}